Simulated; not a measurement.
{"formula": "RbGd(SO4)2·H2O", "space_group": "P2_1/c", "property": "Bader charges", "method": {"name": "r²SCAN, with Bader's analysis of the density", "program": "our DFT code", "known_error": "In our tests on over 100 crystals, our DFT code's and VASP's mean charges of an element differed by 0.01 e in the median, and by about 0.3 e at most, in perchlorates, where our DFT code's match a calculation with all the electrons."}, "notes": ["Sites are numbered by element in the order of the structure's list, and are given only where an element's atoms differ by 0.05 e or more.", "A Bader charge is not an oxidation state: in a salt it's usually smaller, and in an alloy it also counts how the atoms share the space.", "Our own script averages the atoms' charges, and gives any maximum of the density on a bond between two like atoms of a non-metal or metalloid to those atoms.", "The remaining notes are on the crystal's structure and ground state.", "The gap in r²SCAN is typically 20 to 30% too narrow, by our tests.", "r²SCAN can choose the wrong magnetic order, or give one to a crystal that really has none."], "caution": "The crystal's structure or ground state is in some doubt; see the notes after the results.", "values": {"mean_charges_e": {"Rb": 0.91, "Gd": 2.33, "H": 0.64, "S": 4.09, "O": -1.41}, "charges_of_unlike_sites_e": {"O1": -1.42, "O2": -1.44, "O3": -1.44, "O4": -1.42, "O5": -1.24, "O6": -1.43, "O7": -1.43, "O8": -1.43, "O9": -1.44}, "mean_basin_volumes_Å3": {"Rb": 25.9, "Gd": 14.1, "H": 2.1, "S": 3.4, "O": 15.7}}, "structure": {"cell": {"a": 10.299, "b": 8.336, "c": 10.473, "beta": 119.42}, "sites": [["Rb", "4e", 0.2073, 0.1591, 0.1797], ["Gd", "4e", 0.255, 0.64, 0.039], ["H", "4e", 0.4434, 0.5598, 0.638], ["H", "4e", 0.3278, 0.5178, 0.4792], ["S", "4e", 0.057, 0.6357, 0.184], ["S", "4e", 0.4944, 0.2058, 0.5977], ["O", "4e", 0.069, 0.7398, 0.5877], ["O", "4e", 0.0857, 0.707, 0.324], ["O", "4e", 0.0957, 0.0677, 0.3883], ["O", "4e", 0.1678, 0.5112, 0.2041], ["O", "4e", 0.342, 0.5834, 0.5619], ["O", "4e", 0.3784, 0.6202, 0.9016], ["O", "4e", 0.4048, 0.0901, 0.6302], ["O", "4e", 0.4027, 0.2119, 0.9593], ["O", "4e", 0.4447, 0.677, 0.2795]], "relaxed_in": "r²SCAN", "starting_structure": "a measured one from the Crystallography Open Database"}, "ground_state": {"method": "r²SCAN", "program": "our DFT code", "energy_above_hull_meV_per_atom": 0, "magnetic_order": "ferromagnetic", "kind_of_order_is_decided_in_this_method": false}, "notes_on_the_results": {"notes": ["The remaining notes are on the crystal's structure and ground state.", "The magnetic order is undecided, since the lowest states are too close to rank with confidence."]}, "run_times": {"this_property": ["Our DFT code, r²SCAN single point with Bader charges (60 atoms, 60 k-points, spin-polarised): 5.6 min on 16 vCPUs (Intel Xeon)."]}}